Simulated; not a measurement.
{"formula": "Ba4FeGa2S6F4", "space_group": "Pnma", "property": "band gap", "method": {"name": "HSE06, without phonons or spin–orbit coupling", "program": "dft", "known_error": "In our tests on 44 magnetic insulators of 3d metals, HSE06 missed the measured gap, mostly an edge of absorption, by 0.7 eV on average, and was usually too wide."}, "notes": ["Excitations within a partly filled d shell can absorb light far below this gap.", "Coordinates of k are in the reciprocal axes of the conventional cell.", "The remaining notes are on the crystal's structure and ground state.", "r²SCAN can choose the wrong magnetic order, or give one to a crystal that really has none."], "caution": "The crystal's structure or ground state is in some doubt; see the notes after the results.", "structure": {"cell": {"a": 12.661, "b": 18.922, "c": 6.113}, "sites": [["Ba", "8d", 0.002, 0.0785, 0.2431], ["Ba", "8d", 0.2482, 0.0785, 0.733], ["Fe", "4c", 0.375, 0.25, 0.9974], ["Ga", "4c", 0.0484, 0.25, 0.8634], ["Ga", "4c", 0.2025, 0.25, 0.3607], ["S", "4c", 0.0295, 0.25, 0.2408], ["S", "4c", 0.2208, 0.25, 0.7381], ["S", "8d", 0.0232, 0.6513, 0.2748], ["S", "8d", 0.2266, 0.6514, 0.7204], ["F", "8d", 0.1247, 0.501, 0.4902], ["F", "8d", 0.1255, 0.0019, 0.9902]], "relaxed_in": "r²SCAN", "starting_structure": "a measured one from the Crystallography Open Database"}, "values": {"band_gap_eV": 3.35, "gap_type": "direct", "valence_top_at": "zone-boundary point k = (0, 0, 0.5)", "conduction_bottom_at": "zone-boundary point k = (0, 0, 0.5)", "least_direct_gap_eV": 3.35}, "ground_state": {"method": "r²SCAN", "program": "dft", "energy_above_hull_meV_per_atom": 0, "band_gap_eV": 1.0, "magnetic_order": "ferromagnetic", "kind_of_order_is_decided_in_this_method": false}, "notes_on_the_results": {"notes": ["Both edges belong to the minority spin.", "The remaining notes are on the crystal's structure and ground state.", "The magnetic order is undecided, since the lowest states are too close to rank with confidence."]}, "run_times": {"this_property": ["HSE06 single point (68 atoms, 4 k-points, spin-polarised): 2.3 min on 32 vCPUs (AMD EPYC)."]}}